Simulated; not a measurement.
{"formula": "LiTaO3", "space_group": "R3c", "property": "effective masses", "method": {"name": "r²SCAN without spin–orbit coupling or phonons, as the bare bands' conductivity masses, averaged over each edge's carriers at 300 K", "program": "The DFT code and BoltzTraP2 26.3.1"}, "notes": ["A carrier's mass is the harmonic mean over directions.", "The distance to the next band is the least at one k-point, among the states within 0.1 eV of the edge.", "Spin–orbit coupling on its heavy atoms can change the masses markedly.", "Coordinates of k are in the reciprocal axes of the conventional cell.", "The remaining notes are on the crystal's structure and ground state.", "In a wide-gap oxide of Ti, V, Nb, Ta, Mo or W, the gap in r²SCAN is typically 0 to 15% below the measured edge of absorption, by our tests.", "With spin–orbit coupling a gap in r²SCAN is usually too narrow, so it needn't be nearer the real one than the gap without."], "caution": "Some of these results are doubtful; see the notes after them.", "structure": {"cell": {"a": 5.137, "c": 13.801}, "sites": [["Li", "6a", 0, 0, 0], ["Ta", "6a", 0, 0, 0.2169], ["O", "18b", 0.0472, 0.3437, 0.2857]], "relaxed_in": "r²SCAN", "starting_structure": "a measured one from the Crystallography Open Database"}, "values": {"electron_mass_mₑ": 1.4, "electron_masses_by_direction_mₑ": {"in the ab plane": 2.0, "along c": 0.87}, "electron_density_of_states_mass_mₑ": 4.3, "effective_density_of_conduction_states_at_300_K_per_cm3": 2.3e+20, "conduction_bottom_at": "Γ", "distance_to_the_next_conduction_band_eV": 0.0, "hole_mass_mₑ": 3.1, "hole_masses_by_direction_mₑ": {"in the ab plane": 2.9, "along c": 3.6}, "hole_density_of_states_mass_mₑ": 7.3, "effective_density_of_valence_states_at_300_K_per_cm3": 5e+20, "valence_top_at": "near k = (0.01, 0.03, 0.47)", "distance_to_the_next_valence_band_eV": 0.0}, "ground_state": {"method": "r²SCAN", "program": "dft", "energy_above_hull_meV_per_atom": 0, "magnetic_order": "none"}, "notes_on_the_results": {"notes": ["Two bands meet at the conduction bottom.", "The remaining notes are on the crystal's structure and ground state.", "Learned potentials relaxed some other structures of this formula and put them higher, and DFT didn't calculate them, so one may still be lower."], "on_the_method": {"known_error": "We have no test on bands as narrow as its holes', whose masses depend strongly on the functional, and whose real carriers often hop as small polarons, while in our tests the electrons' masses of 12 semiconductors were 8% off HSE06's."}}, "run_times": {"this_property": ["r²SCAN single point with band energies, 3 runs (10 atoms, 108 k-points): from 7 s (bands at 2 k-points) to 20 s (bands at 72 k-points) on 4 vCPUs (Intel Xeon), summing to 40 s.", "r²SCAN single point with band energies, 4 runs (10 atoms, 108 k-points): from 8 s (bands at 251 k-points) to 14 s (bands at 320 k-points) on 16 vCPUs (AMD EPYC), summing to 44 s.", "BoltzTraP2, band interpolation and Boltzmann transport (10 atoms, 9 bands, 630 irreducible k-points): 65 s on 4 vCPUs (AMD EPYC).", "Together these used 19 vCPU-minutes."]}}